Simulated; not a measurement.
{"formula": "Zr6FeSb2", "space_group": "P-62m", "property": "Mössbauer parameters", "of": {"nucleus": "121Sb"}, "method": {"name": "r²SCAN", "program": "dft", "known_error": "In our tests its isomer shifts missed 16 measured ones by 0.5 mm/s on average, and its quadrupole couplings missed 83 measured ones of various elements, three of them Sb's, by 10% in the median."}, "notes": ["The parameters are for atoms at rest. The coupling is eQVzz, for a tabulated quadrupole moment Q of −543 mb (Stone, IAEA, INDC(NDS)-0833, 2021).", "The hyperfine field rests on the calculated magnetic order, leaves out its orbital and dipolar parts, and isn't given as a value. At Sb in Pd₂MnSb it was 15% too large (Phys. Rev. C 13, OSTI 7362589).", "The isomer shift is against InSb, from the density at the nucleus by a straight line that is fitted to measured shifts. In our tests that line put InSb itself at +0.47 mm/s, and not at zero. How well it ranks similar crystals hasn't been tested.", "Spin–orbit coupling is left out, which can move the gradients at and beside Sb. In our tests it moved some heavy elements' by next to nothing, and Bi's in Bi₂Se₃ by over half.", "The gradients are those of the magnetic state, whose order, uneven filling of the orbitals or slight distortion can give a site a gradient or an asymmetry that the structure's symmetry forbids.", "The remaining notes are on the crystal's structure and ground state.", "r²SCAN can give a metal moments that are too large, or that the real one lacks, and can choose the wrong order."], "structure": {"cell": {"a": 7.773, "c": 3.699}, "sites": [["Zr", "3f", 0.4038, 0, 0], ["Zr", "3g", 0.7606, 0, 0.5], ["Fe", "1a", 0, 0, 0], ["Sb", "2d", "1/3", "2/3", 0.5]], "relaxed_in": "r²SCAN", "starting_structure": "a calculated one from the Materials Project"}, "values": {"sites": {"Sb": {"isomer_shift_mm_per_s": 2.13, "quadrupole_coupling_mm_per_s": -0.52, "Vzz_1e21_V_per_m2": 1.18, "asymmetry": 0.05, "Vzz_axis": "along c", "contact_hyperfine_field_T": null}}}, "ground_state": {"method": "r²SCAN", "program": "dft", "energy_above_hull_meV_per_atom": 0, "magnetic_order": "antiferromagnetic"}, "notes_on_the_results": {"notes": ["At Sb the calculation gives a contact hyperfine field of size 0.9 T.", "By Löwdin's projections, Sb's valence shell holds 1.48 s and 3.78 p electrons, of which the p orbital along the axis of Vzz holds 1.24 electrons, and the two across it 1.27 each on average. These counts move charge from anions to cations, so they compare only between sites with like neighbours, and to about 0.03 electron. So small an imbalance says little about the gradient. In a few test crystals an s electron was worth about −19 mm/s of shift, and a p electron +1."]}, "run_times": {"this_property": ["r²SCAN single point with electric field gradients, 2 runs (18 atoms, spin-polarised): 63 s (240 k-points) and 1.9 min (504 k-points) on 16 vCPUs (AMD EPYC).", "r²SCAN single point (18 atoms, 312 k-points, spin-polarised): 2.4 min on 16 vCPUs (Intel Xeon).", "Together these used 86 vCPU-minutes."]}}